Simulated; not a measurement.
{"formula": "Ag5Zn2Al4", "space_group": "C2/m", "property": "optical response and colour of a metal", "method": {"name": "r²SCAN", "program": "dft", "known_error": "In our tests on 21 metals, its reflectance near 633 nm missed the measured one by 4 percentage points in the median, but by 19 to 28 in copper, TiN and AuAl₂, and in an earlier test by 38 in VN."}, "notes": ["The spectrum is that of independent particles, without local fields or spin–orbit coupling. The free electrons' damping isn't calculated, but taken as 0.1 eV. The transitions between bands are smeared by 0.1 eV, and their lifetimes, which would smooth peaks and dips, are left out.", "A reflectance is a flat surface's at normal incidence, and the colour is that of its mirror reflection in daylight. They and ε are means over polarisations. The film is free-standing and has that mean ε, and the sunlight is AM1.5G. The sphere is far smaller than the wavelength, and a value for a range is a mean over photon energy. The dip is the lowest clear local minimum from 390 to 750 nm, and its place is only rough.", "r²SCAN puts the filled d bands of Ag too high, so any transitions from them begin too low, in a true metal by some tenths of an eV.", "The lowest plasmon is taken as the first energy at which ε₁ rises through zero with an ε₂ under 2, or under 5 if that zero is sharp. The strongest peak of energy loss can lie far higher. Over 8 eV ε₁ often grazes zero, so the plasmon can be many eV wide, and another zero could have counted. Its energy hasn't been tested against measurement."], "structure": {"cell": {"a": 18.57, "b": 2.998, "c": 6.551, "beta": 94.18}, "sites": [["Ag", "2a", 0, 0, 0], ["Ag", "4i", 0.3175, 0, 0.5192], ["Ag", "4i", 0.3658, 0, 0.9714], ["Zn", "4i", 0.0832, 0, 0.6768], ["Al", "4i", 0.2279, 0, 0.8251], ["Al", "4i", 0.4568, 0, 0.6662]], "relaxed_in": "r²SCAN", "starting_structure": "a calculated one from the Alexandria database"}, "values": {"unscreened_plasma_energy_of_free_electrons_eV": 6.03, "least_unscreened_plasma_energy_over_polarisations_eV": 5.38, "polarisation_of_plasmon_and_onset": "in the direction in which the crystal conducts best", "lowest_plasmon_eV": 12.22, "interband_onset_eV": null, "reflectance_percent": {"450 nm": 72, "550 nm": 71, "633 nm": 68, "650 nm": 67}, "permittivity_at_633_nm": {"ε1": -11, "ε2": 29}, "dip_in_reflectance": {"wavelength_nm": 720, "reflectance_percent": 66}, "interband_ε2": {"0.5 eV": 89, "0.75 eV": 56, "1 eV": 49, "1.25 eV": 33, "1.5 eV": 27, "2 eV": 28, "3 eV": 13, "5 eV": 3.2}, "plasmonic_quality_−ε1/ε2_at_633_nm": 0.39, "colour_CIELAB": {"L*": 87, "a*": -1, "b*": -1, "C*": 2}, "sunlight_absorbed_by_an_opaque_piece_percent": 27, "daylight_through_a_10_nm_film_percent": 15, "width_of_hyperbolic_range_eV": 0.0, "absorption_of_a_small_sphere_in_water_um2_per_um3": {"400 to 700 nm": 9.8, "700 to 1350 nm": 3.6}, "mean_interband_ε2_from_800_to_2500_nm": 47}, "ground_state": {"method": "r²SCAN", "program": "dft", "energy_above_hull_meV_per_atom": 36, "magnetic_order": "none"}, "notes_on_the_results": {"notes": ["The free electrons' plasma energy is 6.03 eV (6.4 at 8° from c, 6.3 along b and 5.4 nearly perpendicular to the bc plane). The plasmon is given for light polarised in the direction in which the crystal conducts best. With the transitions between bands, the lowest plasmon lies at 12.22 eV, where that polarisation's ε₁ rises through zero and ε₂, with the free electrons' part, is 1.2.", "For light polarised in the direction in which the crystal conducts best, the ε₂ of the transitions between bands is already over 1 at 0.3 eV, the lowest energy that is looked at, so no onset is given. A clear window, in which it stays under 1 just above the plasmon, is looked for only where the plasmon lies under 5 eV.", "At 633 nm, by axis, ε is −23 + 25i along b, −9.5 + 30i at 22° from c and −1.8 + 30i at 18° from a. Depending on the polarisation, the reflectance runs from 61 to 76%, a contrast of 15 points.", "The absorption of a small sphere of it in water has no strong, clear peak between 0.5 and 5 eV, but rises to 166 μm² per μm³ by 5 eV. The sphere's plasmon needs ε₁ near −3.5 and a small ε₂.", "From 1.72 eV to 1.80 eV, ε₁ is negative for one polarisation and positive for another. But to count as hyperbolic it has to be larger in size than ε₂ in both, and no such range is 0.05 eV wide. Within that stretch it comes nearest at 1.76 eV, where ε is −23 + 28i along b and 0.19 + 27i at 29° from a."]}, "run_times": {"this_property": ["r²SCAN single point with independent-particle optics (11 atoms, 360 k-points, 180-point k-mesh for the optics, 123 bands, k·p interpolation between the k-points): 38 s on 16 vCPUs (AMD EPYC)."]}}